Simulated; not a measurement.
{"formula": "BaLa2O2", "space_group": "I4/mmm", "property": "magnetic moments under pressure", "method": {"name": "r²SCAN+rVV10, from cells of slightly less and more volume with the shape and atoms relaxed, at 0 K", "program": "dft", "known_error": "In our tests of r²SCAN on three strongly magnetic metals, the net moment's fall with pressure was within 12% of the measured one in two of them, but three times too small in YFe₂, and in 29 crystals whose d ln m/d ln V was 1 or more, another meta-GGA found no magnetic order in half, and typically differed by a factor of two in the rest."}, "notes": ["The remaining notes are on the crystal's structure and ground state.", "Without a U, r²SCAN+rVV10 can turn an insulating oxide or halide with moments into a metal.", "r²SCAN+rVV10 can give a metal moments that are too large, or that the real one lacks, and can choose the wrong order."], "caution": "Some of these results are doubtful; see the notes after them.", "values": {"log_moment_slope_with_log_volume": -0.31, "hydrostatic_bulk_modulus_GPa": 28.4}, "structure": {"cell": {"a": 4.203, "c": 18.884}, "sites": [["Ba", "2a", 0, 0, 0], ["La", "4e", 0, 0, 0.3098], ["O", "4d", 0, 0.5, 0.25]], "relaxed_in": "r²SCAN+rVV10", "starting_structure": "a calculated one from the Alexandria database"}, "ground_state": {"method": "r²SCAN+rVV10", "program": "dft", "energy_above_hull_meV_per_atom": 66, "magnetic_order": "antiferromagnetic"}, "notes_on_the_results": {"notes": ["With 2% less and more volume (steps of 0.02 in ln V), and the shape and atoms relaxed, in the same magnetic order, the pressure changes by +0.59 and −0.55 GPa, which is a bulk modulus of 28.4 GPa. Each 1% of volume changes a by 0.23% and c by 0.53%.", "The integral of the spin density's size, which is 0.41 μB per atom, changes by +0.66% when squeezed and by −0.56% when stretched, so d ln m/d ln V is −0.31.", "Its elastic constants didn't settle whether the structure is mechanically stable, and these results are for it with its symmetry kept."]}, "run_times": {"this_property": ["r²SCAN+rVV10 relaxation in a fixed cell, 5 runs (10 atoms, 288 k-points, spin-polarised): from 18 s (1 step) to 31 s (3 steps) on 16 vCPUs (AMD EPYC), summing to 1.9 min."]}}